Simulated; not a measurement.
{"film": "amorphous In–Nb oxide (In:Nb = 5:1)", "defect": "one added H", "series": "Added H atoms in amorphous In–Nb oxide (In:Nb = 5:1), from site to site", "method": "Plane-wave PAW DFT in our DFT code, at the one k-point (¼, ¼, ¼) and at the film's own fixed lattice. r²SCAN found the structures, with the middle of a smooth cutoff at 330 eV in the searches and then at 540 eV. HSE06, DD-PBE0 and HISS are single points at those structures, at 510 eV. DD-PBE0 has 1/ε∞ = 0.242 of exact exchange, by the film's calculated ε∞, and HISS is a double range-separated hybrid. An even number of electrons was relaxed without spin, and then tested for a lower magnetic state in r²SCAN, but in the hybrids' single points only at saddles with a narrow gap, and where Nb has about a fifth or more of r²SCAN's highest filled level. \"HSE06, relaxed\" is no single point, but has each structure converged again in HSE06. At each charge DFT relaxed starting structures about the site, and for a full shell that stayed there a learned potential proposed more. The lowest form at the site was taken, which needn't be the lowest in the cell. Where hops were searched, it then settled, step by step, into any lower minimum that it reaches with its electrons kept, either over less than 0.2 eV or, if that minimum is no hop away, by a way no higher than its lowest hop. Values are for the settled form unless they say otherwise. No search was made for single electrons on one or two Nb ions, which r²SCAN may not hold. H was searched throughout one sphere, of radius 3.5 Å about an O, so its forms lie at different places. At +1 it's a hydroxyl. At −1 it was searched as H⁻ on metal, and separately as a hydroxyl beside two electrons that metals trap within 4.2 Å of the H, and a level takes the lower of those in each method unless it says otherwise. That second search mostly began by drawing two metals together as the O between them made way, or by making room for a lone pair on any Sn, Sb or Ge. It had no learned potential, hops or settling, so how fast its form arises is unknown, and charge 0 wasn't started from it. A formation energy has the Fermi level at the conduction edge, counts O from ½O₂ and H from ½H₂ at rest, and has Kumagai and Oba's correction for a charge's images. A level (q/q′) is the Fermi level at which those charges tie. Levels are counted from the same method's conduction edge in the perfect cell, with its atoms at rest, so a negative one is in the gap and a positive one in the band. That edge is at Γ, from a 2×2×2 mesh. Electrons that spread over more than a quarter of the atoms are the band's, and give no value. Atoms' shares and charges, lengths and harmonic wavenumbers are r²SCAN's. A free energy adds the ideal gas and three modes for each atom that comes or goes, and no other change in the film's vibrations or edges. To see whether the glass itself had relaxed, each full shell's form was undone, with any missing O put back in the best of up to 25 holes. A form one hop away wasn't, and may include such a gain. It's the end of one of the lowest few hops, and others may end lower. A metal counts as bonded to O and to H within 2.65 and 2.45 Å for In and 2.65 and 2.35 Å for Nb. A bond to O is broken or made if it passes that by 0.15 Å on both sides. Coordinates are in Å from the O, the vacant site, the H or the middle of two H.", "film's_making": "The film is modelled by 6 cubic and periodic cells of 160 atoms, with no surface and no hydrogen of their own. They're fully oxidised (In at +3, Nb at +5), so no cation dopes them, and they have no carriers. A learned potential cooled each from a melt, at 30 K/ps from 1,900 to 700 K, at no pressure. Its cations began mixed at random, and cells so small can't show whether they would separate. r²SCAN relaxed the cells to zero pressure, though a cube keeps a shear stress, mostly of 1 to 2 GPa, and aged them: it put a vacancy (neutral, and +2) or a proton at each O, or a hydride beside each metal atom, relaxed, undid that and relaxed again, and kept forms that were over 0.04 eV lower with no O–O or metal–metal bond. A wider search can still find lower ones. A sputtered or ALD film isn't made so, and its structure may differ.", "known_errors": "A random sample of defects was repeated, across some tens of amorphous oxides of In or Sn with various other cations. At the same structures, 34 r²SCAN levels differed in VASP by 0.03 eV, and 70 formation energies by 0.05 (root mean squares; 2 and 4% of the gap). From each method's conduction edge, 136 levels lay on average 0.53 eV higher in r²SCAN than in the RPA with G₀W₀'s edge, and 0.38 higher in HSE06 (20 and 14% of G₀W₀'s gap). DD-PBE0's and HISS's differed from the RPA's by 2 and 4% of it (root mean squares), though their gaps are 19 and 23% wider. None of those was a one-electron level, or that of a hydroxyl's own search. At 16 sites in ten oxides with other cations than In, Ga and Zn, about 50% more starts were added to r²SCAN's search for a hydroxyl at −1. Fourteen kept their energy within 0.05 eV. One came out 0.09 eV higher, and one 0.74 lower, which lowers its level by about a third of r²SCAN's gap. The following tests are of the same methods in amorphous In–Ga–Zn oxides. At 34 sites r²SCAN's search was repeated with twice the effort and another seed. Of their 60 forms, 49 kept their energy within 0.05 eV. Seven came out lower, by up to 0.4 eV (about 30% of r²SCAN's gap), and four higher, by up to 0.75. Forms in five compositions were relaxed again in cells eight times as large, in r²SCAN at the lower cutoff and with no new search. Some bare vacancies then gave their electrons to the band, and fell by 0.4 to 1.5 eV (30% of r²SCAN's gap or more), so the small cell can hold forms that a film wouldn't. They were all three neutral ones whose filled level lay within 0.3 eV of the conduction edge, three of 13 from there to 0.7, and seven of nine at +1 within 0.6, but none of 13 deeper forms. With electrons kept at the defect, 39 levels moved by 0.05 eV (root mean square; 4% of that gap), and 81 formation energies by 0.06, but 20 others, in which more than five atoms move over 0.5 Å, by 0.18 (15%). Those tests were made before the hydroxyl was searched at −1. With about twice the starts its energy stayed within 0.05 eV at 17 of 24 sites, fell at six, by up to 0.3 eV (about 25% of r²SCAN's gap), and rose at one, by 0.4. A site then also starts from the whole cell's other minima, which lowered about one in eight, by a median of 0.3 eV and up to 1.2. Others may be missed by as much. In cells eight times as large, 20 forms with two electrons trapped beside one H were relaxed again too. Five of the nine whose filled level lay over r²SCAN's conduction edge or within 0.3 eV of it gave them to the band, but none of 11 deeper ones. With their electrons kept, their levels moved by 0.05 eV (root mean square; 3% of r²SCAN's gap). With the hydroxyl, 13 r²SCAN levels differed in VASP by 0.02 eV (2% of the gap), and 11 lay on average 0.57 eV over the RPA's, HSE06's 0.36 over, DD-PBE0's 0.04 under and HISS's 0.06 over (19, 12, 1 and 2% of G₀W₀'s gap). The correction for images puts its whole charge at the H, which by a model of two point charges lowers its level by about 0.02 eV.", "lab_check": "Nothing that this method gives for defects in this film has been checked against measurements. Against six measured amorphous oxides with Sn or Mg, HSE06's gaps were on average 31% too narrow, and HISS's and DD-PBE0's 12 and 15% off (root mean squares). What follows is of the same method in oxides of In, Ga and Zn alone. We found no measured thermodynamic level or formation energy of this defect in an amorphous film, so those and their trends with composition are unchecked. r²SCAN and HSE06 make H a shallow donor in crystalline ZnO, In₂O₃ and β-Ga₂O₃, as H or muonium is observed to be, while DD-PBE0 and HISS put its (+1/−1) level 0.3 eV under β-Ga₂O₃'s conduction edge. In dense amorphous InGaZnO₄ each method makes the lowest H⁺ stabler than the lowest H⁻ up to the conduction edge, in all eight cells, and in HSE06 no neutral atom was stable at any of 58 sites, as measured carriers and muons imply. A hydroxyl beside two trapped electrons, which was searched after that check, is stabler than the cell's lowest H⁺ at the edge in one of them in DD-PBE0 and HISS, and in none in r²SCAN or HSE06. With no bar set, H⁻'s filled level there (at the 50 or so sites where it stood out from the valence band) was on average 27% shallower in HSE06 than a measured state that grows with H but may be OH's, and 3 to 6% deeper in HISS and DD-PBE0. Five of hydrogen's harmonic wavenumbers in crystalline ZnO and In₂O₃ were 5.3% from measured ones in r²SCAN (root mean square, with the stretches' anharmonicity taken out), which just misses our bar of 5%. HSE06's gap of amorphous InGaZnO₄ is 21% under measured ones, and DD-PBE0's and HISS's are 8 to 9% over.", "cell": {"atoms": "In50 Nb10 O100", "side_Å": 12.75, "film's_density_g/cm³": 6.45}, "site": "cell 1, site 81, an O that was chosen at random, apart from its cell's others", "cell's_gap_eV": {"r²SCAN": 1.8, "HSE06": 2.76, "DD-PBE0": 3.39, "HISS": 3.65, "HSE06, relaxed": 2.82}, "calculated_static_permittivity_in_the_correction": 19.2, "charges": [{"charge": "+1", "starting_structures": "54, of which 14 went to another place or bonding", "hydrogen_is": "a hydroxyl", "hydrogen": [{"nearest_O_Å": 0.981, "next_O_Å": 1.96, "between_those_O_Å": 2.92, "nearest_O's_metals": "In at 2.14 Å (6 O), In at 2.16 Å (6 O), In at 2.39 Å (6 O)", "Bader_charge_e": 0.59}], "from_the_chosen_site_Å": 1.12, "film's_change": {"furthest_move": "In by 0.43 Å", "bonds_made": "1 In–O"}, "atoms_within_3.5_Å_xyz": "H 0.00 0.00 0.00; O 0.43 0.12 0.87; O -0.61 0.04 -1.86; O -1.81 -1.36 0.64; In 1.84 1.64 0.27; In -1.26 0.47 2.14; In -2.44 0.15 -0.96; In 1.13 -1.15 -2.10; O -2.04 1.67 0.53; O 1.25 -2.36 -0.41; O 2.60 0.01 -0.86; In 2.30 -1.34 1.12; O 0.53 2.62 -1.12; In -0.42 -2.95 0.72", "H's_wavenumbers_cm⁻¹": [3405, 1128, 847], "formation_energy_eV": {"r²SCAN": -0.53, "HSE06": -0.39, "DD-PBE0": -0.1, "HISS": -0.09, "HSE06, relaxed": -0.35}, "of_which_the_images'_correction_in_r²SCAN_eV": 0.06, "to_add_for_a_free_energy_eV": {"for its H, against 0.05 bar of H₂": {"100 °C": 0.45, "250 °C": 0.58}}}, {"charge": "0", "searched_without": "any start from the hydroxyl beside trapped electrons, which with one electron may be a form too, and the lowest", "starting_structures": "2, of which 2 gave electrons to the conduction band", "no_form": "r²SCAN found none here, and the hybrids weren't tried."}, {"charge": "−1", "searched_as": "H⁻ on metal", "starting_structures": "45, of which 15 went to another place or bonding and 8 gave electrons to the conduction band", "hydrogen_is": "H on metal", "hydrogen": [{"nearest_O_Å": 2.465, "its_metals": "In at 1.90 Å (5 O), Nb at 2.12 Å (5 O)", "Bader_charge_e": -0.52}], "from_the_chosen_site_Å": 2.99, "film's_change": {"furthest_move": "O by 1.95 Å", "move_over_0.5_Å": "2 O", "bonds_broken": "4 In–O and 1 Nb–O", "bonds_made": "3 In–O"}, "atoms_within_3.5_Å_xyz": "H 0.00 0.00 0.00; In 1.58 0.98 -0.38; Nb -1.30 1.07 1.29; O -1.42 -1.98 -0.33; O 0.23 2.35 0.71; O -2.28 1.10 -0.39; In -1.82 -0.43 -1.78; O 2.33 0.11 1.43; O -0.08 -0.62 -2.84; In 0.15 -2.93 0.59; O 0.31 -1.89 2.45; O -0.16 1.11 2.97; O -2.50 -0.33 1.94; O 0.81 2.36 -1.98; O 2.43 -0.08 -2.09", "H's_wavenumbers_cm⁻¹": [1372, 949, 703], "highest_filled_Kohn–Sham_level_with_over_8%_on_H,_where_near_or_over_the_valence_edge_eV": {"r²SCAN": -1.43, "HSE06": -2.28, "DD-PBE0": -2.91, "HISS": -3.11, "HSE06, relaxed": -2.35}, "formation_energy_eV": {"r²SCAN": 1.41, "HSE06": 1.19, "DD-PBE0": 0.9, "HISS": 0.69, "HSE06, relaxed": 1.14}, "of_which_the_images'_correction_in_r²SCAN_eV": 0.08, "to_add_for_a_free_energy_eV": {"for its H, against 0.05 bar of H₂": {"100 °C": 0.3}}}, {"charge": "−1", "searched_as": "a hydroxyl beside two trapped electrons", "starting_structures": "93, of which 44 gave electrons to the conduction band, 14 went to another place or bonding and 9 trapped their charge elsewhere in the film. The structure given was relaxed from a minimum of another search in this cell", "hydrogen_is": "a hydroxyl", "hydrogen": [{"nearest_O_Å": 0.97, "next_O_Å": 2.41, "between_those_O_Å": 2.8, "nearest_O's_metals": "In at 2.21 Å (6 O), In at 2.27 Å (4 O), In at 2.36 Å (6 O)", "Bader_charge_e": 0.58}], "trapped_electrons": {"of_the_highest_filled_level": "In with 4 O has 22% (and gains 0.62 e), In with 5 O has 13% (and gains 0.36 e)", "closest_of_those_metals": "In–In at 2.86 Å, against 3.36 in the perfect film"}, "from_the_chosen_site_Å": 3.38, "film's_change": {"furthest_move": "O by 1.15 Å", "move_over_0.5_Å": "9 O and 2 In", "bonds_broken": "9 In–O", "bonds_made": "8 In–O"}, "atoms_within_3.5_Å_xyz": "H 0.00 0.00 0.00; O -0.62 0.57 -0.49; O -0.24 0.70 2.29; O -0.07 -1.83 -1.57; O 2.17 -0.47 0.95; In 0.49 0.63 -2.47; In -1.72 1.87 0.92; In -1.22 -1.15 2.14; In -2.12 -0.91 -1.55; O -2.15 -1.90 0.32; O 0.29 -2.60 1.55; In 1.84 0.96 2.54; O 2.88 1.33 -0.96; O -0.20 3.37 0.35; In 1.72 2.97 -0.37; O -2.75 0.45 2.05; In -0.49 -3.45 -0.21", "H's_wavenumbers_cm⁻¹": [3662, 940, 652], "trapped_electrons'_Kohn–Sham_level_eV": {"r²SCAN": -0.28, "HSE06": -0.7, "DD-PBE0": -1.3, "HISS": -1.01, "HSE06, relaxed": -0.91}, "formation_energy_eV": {"r²SCAN": 0.7, "HSE06": 0.31, "DD-PBE0": 0.03, "HISS": 0.0, "HSE06, relaxed": 0.28}, "of_which_the_images'_correction_in_r²SCAN_eV": 0.01, "relaxed_at_+1,_in_r²SCAN_at_the_lower_cutoff": {"over_the_form_given_at_+1_eV": 0.53, "film's_furthest_atom_from_its_first_place_Å": 1.44}}], "level_(+1/−1)_from_the_conduction_edge_eV": {"r²SCAN": 0.61, "HSE06": 0.35, "DD-PBE0": 0.07, "HISS": 0.04, "HSE06, relaxed": 0.31}, "that_level_with_each_form_at_−1_eV": {"searched as H⁻ on metal": {"r²SCAN": 0.97, "HSE06": 0.79, "DD-PBE0": 0.5, "HISS": 0.39, "HSE06, relaxed": 0.74}, "searched as a hydroxyl beside two trapped electrons": {"r²SCAN": 0.61, "HSE06": 0.35, "DD-PBE0": 0.07, "HISS": 0.04, "HSE06, relaxed": 0.31}}, "stable_charge_at_the_conduction_edge,_before_any_hop": {"r²SCAN": "+1", "HSE06": "+1", "DD-PBE0": "+1", "HISS": "+1", "HSE06, relaxed": "+1"}, "those_methods_agree_on_it": true, "repeats": [{"method": "Exact exchange with RPA correlation in our DFT code, on r²SCAN's orbitals, with a screening cutoff of 200 eV and at the same k-point and structures. The program warns of so coarse a mesh, but in one InGaZnO₄ cell a 2×2×2 one moved a level and two barriers by under 0.01 eV (about 1% of a barrier). The gap and the edge are G₀W₀'s, on r²SCAN, with a 2×2×2 mesh and a screening cutoff of 100 eV, and the images' correction is r²SCAN's.", "cell's_gap_eV": 2.88, "level_(+1/−1)_with_the_first_form_at_−1,_from_the_conduction_edge_eV": 0.41}], "notes": ["In the second form at −1, in r²SCAN, the highest filled level lies over the conduction edge or within 0.3 eV of it, so in a larger cell the band may take its electrons.", "In the second form at −1, the film doesn't go back once the defect is undone, but in r²SCAN stays 0.39 eV over where it began."], "note_on_the_runs": "A run of rough relaxations has up to four, with the time of all and the steps of the longest.", "run_times": ["rough r²SCAN relaxations of a search, in our DFT code, 59 runs (160 to 161 atoms): 115 to 2,743 s each on 4 vCPUs (AMD EPYC, AMD EPYC 9755, Intel Xeon).", "relaxations with a learned potential, and not DFT, 2 runs (161 atoms): 7 to 8 s each on one shared H100.", "r²SCAN relaxation and single point, in our DFT code, 5 runs (160 to 161 atoms): 363 to 857 s each on 8 vCPUs (AMD EPYC 9755, Intel Xeon).", "single points in HSE06, DD-PBE0, HISS, with the search for lower states, in our DFT code, 3 runs (160 to 161 atoms): 651 to 914 s each on 16 vCPUs (AMD EPYC).", "HSE06 relaxation and single point, in our DFT code, 3 runs (160 to 161 atoms): 403 to 707 s each on 16 vCPUs (AMD EPYC).", "r²SCAN force constants by finite differences, in our DFT code, 3 runs (161 atoms): 164 to 561 s each on 8 vCPUs (AMD EPYC, AMD EPYC 9755).", "the molecule H₂ in each method, in our DFT code (2 atoms): 97 s on 8 vCPUs (AMD EPYC).", "single points in HSE06, DD-PBE0, HISS, with the search for lower states, in our DFT code (161 atoms): 45 s on one H100.", "HSE06 relaxation and single point, in our DFT code (161 atoms): 25 s on one H100.", "single point with r²SCAN, then GW, in our DFT code (160 atoms): 38 s on one H100.", "single point with r²SCAN, then the RPA, in our DFT code, 2 runs (161 atoms): 89 to 93 s each on one H100.", "single points in r²SCAN, HSE06, DD-PBE0, HISS, with the search for lower states, in our DFT code (160 atoms): 2,046 s on 32 vCPUs (AMD EPYC).", "single points in HSE06, with the search for lower states, in our DFT code (160 atoms): 37 s on one H100."]}